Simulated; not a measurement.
{"formula": "K4AmO4", "space_group": "C2/m", "property": "magnetic ordering temperature, exchange couplings and magnons", "method": {"name": "r²SCAN fit to collinear orders' energies, with a classical Monte Carlo", "program": "The DFT code and UppASD 6.0.2", "known_error": "Our tests had too few crystals with such spins to give its error."}, "notes": ["These values belong to the calculated collinear order, which may well not be the real one, and another order would have others.", "The couplings are from the energies of collinear orders, with the relaxed crystal held. 14 runs were made, in cells of up to 36 atoms. The k-meshes have 32 to 60 points.", "The Curie–Weiss temperature is much rougher than an ordering temperature, and can have the wrong sign where couplings compete.", "With the same couplings, quantum spins S would have mean-field and Curie–Weiss temperatures (S + 1)/S times as large as these classical ones.", "The remaining notes are on the crystal's structure and ground state.", "Nearly all the compounds of Am from which the hull is built are copies of like elements' compounds, so a missing competing phase is likelier than usual.", "A partly filled 5f shell has several states in r²SCAN, and a calculation can end in one that is up to 0.1 eV per atom above the lowest, with another gap and another ranking of the magnetic orders. In our tests against measurement, r²SCAN bound trivalent americium too weakly, by about 0.8 eV for each Am atom, and tetravalent by 0.4. So it can make americium divalent where it really isn't.", "r²SCAN puts the filled 5f levels of americium too high and the empty ones too low, so the real gap may be much wider than r²SCAN's, as it was by 1.5 to 2 eV in our tests of three dioxides.", "The ground state's two gaps alone don't show whether spin–orbit coupling has inverted the bands.", "r²SCAN can choose the wrong magnetic order, or give one to a crystal that really has none."], "caution": "Some of these results are doubtful; see the notes after them.", "values": {"curie_temperature_K": null}, "structure": {"cell": {"a": 12.613, "b": 3.678, "c": 8.837, "beta": 120.7}, "sites": [["K", "4i", 0.2084, 0, 0.8257], ["K", "4i", 0.3767, 0, 0.5955], ["Am", "2a", 0, 0, 0], ["O", "4i", 0.1737, 0, 0.2502], ["O", "4i", 0.4328, 0, 0.0947]], "relaxed_in": "r²SCAN", "starting_structure": "a guess, made by putting other elements into another crystal's structure, with its cell estimated from like compounds, by learned potentials and a fit to DFT's volumes"}, "ground_state": {"method": "r²SCAN", "program": "dft", "energy_above_hull_meV_per_atom": 30, "magnetic_order": "ferromagnetic", "kind_of_order_is_decided_in_this_method": false}, "notes_on_the_results": {"notes": ["The fit is too poor for any of the figures below to be given as a value. Such a misfit comes from couplings of more than two spins, from orbitals that are filled differently in different orders, or from longer couplings than could be fitted.", "They are fitted to E = −Σ J e·e over pairs of unit vectors, so a positive J favours parallel spins. There are 4 couplings, out to 8.0 Å, which take in those of longer bonds. Of the couplings, 1 is too small to tell from none, and taken as none. The fit misses the energies by 0.13 meV per spin, where those energies span 1.8 meV per spin. The spins are Am 5.0 μB, by the orders' net moments. Spin–orbit coupling is left out, and the functional describes the f moments of Am badly, so what follows may be far from the truth.", "The chief couplings in meV, each with the first atom's number of such neighbours: Am–Am +0.58 (2 at 3.68 Å), +0.12 (4 at 6.57 Å), +0.12 (4 at 8.02 Å).", "All of one atom's couplings add up to: Am +2.14 meV.", "In the model this order is stable against every small turn, so no spiral, canting or other order lies lower.", "In a classical Monte Carlo (UppASD) it orders at 5.8 K, against 8.3 K in mean field. The Curie–Weiss temperature is +8.3 K for these classical spins.", "Magnons, by UppASD's linear spin-wave theory without anisotropy: their band is 1.4 meV wide, and the stiffness D of ħω = Dq² is 4.4 meV Å², the geometric mean of three principal values that run from 3.3 to 6.5. That is an exchange stiffness A of 0.05 pJ/m.", "The remaining notes are on the crystal's structure and ground state.", "The ground state's moments on americium are the spins alone, without the orbital moments that spin–orbit coupling brings. The real moments on americium, and their order, may be quite different, or they may vanish.", "The magnetic order is undecided, since the lowest states are too close to rank with confidence."]}, "run_times": {"this_property": ["r²SCAN single point, 14 runs (spin-polarised): from 18 s (18 atoms, 60 k-points) to 2.7 min (36 atoms, 36 k-points) on 16 vCPUs, summing to 14 min.", "UppASD, classical Heisenberg Monte Carlo temperature scan with the model's ground state and spin waves (1 spin and 5 couplings per cell, supercells of some thousands of spins): 15 s on 16 vCPUs (AMD EPYC).", "Together these used 3.8 vCPU-hours."]}}